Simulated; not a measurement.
{"material": "amorphous Ta₇₃Ti₁₉Zr₈ oxide", "family": "amorphous high-κ oxides", "design": {"base": "Ta", "second": "Ti", "second_percent": 19, "third": "Zr", "third_percent": 8, "fourth": null, "fourth_percent": 0, "nitrogen": 0}, "nominal_atomic_percent": {"O": 70.28, "Ta": 21.69, "Ti": 5.65, "Zr": 2.38}, "method": "One cell of this glass, which learned potentials quenched from the melt and DFT then relaxed. One cell's values scatter about the glass's. Springs kept the hot anions from pairing. So fast a quench leaves more disorder than a real glass has, and the composition may really crystallise or unmix. VASP then calculated the cells in r²SCAN+rVV10 at one k-point, without spin. A cell counts as relaxed if no force is over 0.15 eV/Å. A learned potential proposes how the ions follow a strain or a field, and directions in which it slides are pinned. That can leave one cell's modulus a fifth too high. The moduli are Voigt's averages, an upper bound. Neighbours are counted within 1.32 times the cation's usual distance to its three nearest anions, and their means are over the cations. The mean bond length averages each kind of bond's median. The formation energy is from the elements' crystals and molecules, whose runs had their own cutoff and k-meshes, with no correction. The electrons' responses are plain r²SCAN's. The spectrum is of independent electrons on a finer mesh, with the empty bands raised by HSE06's shift. Tauc's line is fitted where α is 30,000 to 200,000 per cm, and no gap is given where it ends well below the cells' lowest transitions. The index is at 633 nm, from ε∞ in a finite field, with that spectrum's dispersion.", "check_against_measurements": {"summary": "Against measurements on dense films and bulk glasses of oxides and oxynitrides, this method's mean error, and its root-mean-square error in a change, were: density 1% low and 5% (45 cases); Young's modulus 18% low and 21% (29 cases); index 1% high and 3% (34 cases); dielectric constant κ 3% low and 37% (76 cases); Tauc gap 13% low and 23% (31 cases, and 1 with no value). Over amorphous materials of all sorts, they were 1% high and 2% for 50 bond lengths, and 1% high and 13% for 53 coordination numbers. No formation energy or thermal conductivity was compared.", "properties": {"density": {"bar": "met", "least_change_taken_as_resolved": "12%"}, "Young's modulus": {"bar": "missed, with an error in a change of 21% (23% among films), against a bar of 11% and 64% for predicting no change", "least_change_taken_as_resolved": "26%"}, "refractive index": {"bar": "missed, with an error in a change of 4.1% among films, against a bar of 3.5% and 19% for predicting no change", "least_change_taken_as_resolved": "7%"}, "dielectric constant κ": {"bar": "missed, with an error in a change of 37% (45% among films), against a bar of 15% and 90% for predicting no change", "least_change_taken_as_resolved": "57%"}, "Tauc gap": {"bar": "missed, with an error in a change of 23%, against a bar of 9% and 39% for predicting no change", "least_change_taken_as_resolved": "26%"}, "mean bond length": {"bar": "missed, with an error in a change of 2.7% among films, against a bar of 2% and 22% for predicting no change", "least_change_taken_as_resolved": "4%"}, "mean coordination number": {"bar": "missed, with an error in a change of 13% (15% among films), against a bar of 10% and 69% for predicting no change", "least_change_taken_as_resolved": "17%"}}}, "atoms_in_the_cell": {"O": 71, "Ta": 22, "Ti": 5, "Zr": 3}, "density_g_per_cm3": 6.754, "youngs_modulus_gpa": 95.353, "mean_coordination": 5.8, "mean_bond_length_angstrom": 1.978, "formation_energy_ev_per_atom": -3.123, "static_dielectric_constant": 19.412, "refractive_index": 2.131, "tauc_gap_ev": 4.534, "bulk_modulus_gpa": 80.869, "shear_modulus_gpa": 36.576, "electronic_dielectric_constant": 4.348, "hse06_gap_between_levels_at_gamma_ev": 4.643, "failures": [], "structure_from_the_learned_potential": {"cubic_cell_side_angstrom": 11.157, "positions_angstrom": {"O": [[5.354, 8.536, 2.407], [11.117, 5.865, 0.077], [8.225, 10.246, 8.136], [1.398, 1.904, 1.247], [4.617, 1.695, 5.06], [11.139, 4.295, 2.011], [9.577, 1.9, 7.122], [5.94, 6.067, 6.682], [3.607, 7.094, 0.706], [0.039, 8.463, 8.676], [3.751, 1.049, 1.599], [4.381, 1.277, 7.989], [8.562, 0.425, 10.813], [8.867, 6.125, 10.58], [9.696, 9.182, 6.076], [2.696, 9.959, 3.399], [3.381, 4.274, 8.262], [7.491, 1.836, 1.8], [5.883, 10.009, 7.325], [4.088, 7.796, 4.692], [0.618, 6.426, 6.229], [7.554, 4.162, 0.239], [2.464, 9.874, 9.513], [5.123, 9.259, 9.76], [5.959, 10.532, 4.831], [4.686, 4.32, 4.915], [3.74, 7.105, 9.181], [0.782, 3.485, 7.478], [9.063, 6.56, 5.413], [0.955, 10.519, 0.626], [5.947, 2.14, 10.323], [6.141, 6.263, 0.605], [7.603, 9.034, 10.376], [2.536, 3.148, 3.07], [5.277, 4.712, 9.775], [3.451, 6.171, 6.724], [4.33, 6.019, 2.951], [7.483, 8.073, 7.031], [3.311, 9.576, 1.022], [7.265, 10.464, 1.96], [8.808, 5.389, 2.407], [9.631, 3.034, 0.112], [8.523, 0.235, 4.53], [7.702, 8.707, 4.257], [11.106, 0.115, 9.244], [6.393, 6.96, 8.986], [6.718, 6.315, 4.134], [2.694, 4.764, 0.776], [10.295, 7.638, 3.621], [6.941, 1.229, 6.667], [2.121, 4.332, 5.493], [8.27, 7.927, 1.821], [4.869, 3.649, 1.443], [5.776, 3.386, 7.568], [7.703, 4.766, 8.481], [8.178, 2.325, 9.111], [10.217, 8.806, 10.979], [1.252, 0.689, 3.458], [9.999, 1.863, 2.529], [1.629, 7.081, 2.373], [2.115, 1.756, 5.71], [1.547, 7.869, 10.728], [8.126, 4.3, 6.113], [11.065, 2.937, 4.654], [9.524, 6.556, 8.078], [0.32, 0.228, 6.199], [1.109, 9.047, 5.224], [9.764, 10.408, 2.007], [3.386, 10.625, 6.077], [3.207, 2.495, 10.345], [0.912, 5.862, 8.795]], "Ta": [[1.749, 5.211, 7.184], [8.657, 0.571, 2.742], [2.227, 11.106, 1.844], [4.676, 5.838, 8.238], [3.225, 2.843, 1.025], [5.08, 0.42, 6.395], [0.458, 2.705, 2.772], [3.503, 8.614, 10.477], [6.712, 8.912, 8.717], [8.691, 9.367, 0.744], [7.718, 2.228, 11.13], [4.62, 2.804, 9.093], [10.796, 7.859, 5.41], [0.626, 9.699, 10.02], [1.812, 10.816, 5.114], [7.598, 3.0, 7.347], [5.004, 6.183, 4.906], [8.466, 6.898, 3.503], [9.584, 4.796, 0.739], [8.019, 6.114, 7.06], [0.164, 2.163, 6.306], [3.282, 3.061, 4.787]], "Ti": [[7.056, 5.626, 10.332], [4.619, 5.499, 1.241], [6.383, 9.572, 3.317], [1.66, 6.392, 0.776], [10.718, 6.866, 9.458]], "Zr": [[7.836, 9.998, 5.992], [9.25, 0.595, 8.842], [3.421, 8.07, 2.752]]}}, "structure_relaxed_by_dft": {"cubic_cell_side_angstrom": 11.145, "positions_angstrom": {"O": [[5.351, 8.537, 2.447], [11.094, 5.908, 0.1], [8.213, 10.275, 8.119], [1.394, 1.902, 1.239], [4.571, 1.629, 4.997], [11.139, 4.304, 2.004], [9.533, 1.912, 7.097], [5.931, 6.068, 6.665], [3.627, 7.094, 0.709], [0.116, 8.456, 8.586], [3.745, 1.05, 1.611], [4.342, 1.31, 7.95], [8.61, 0.474, 10.786], [8.847, 6.139, 10.604], [9.672, 9.183, 6.072], [2.646, 9.95, 3.396], [3.346, 4.277, 8.303], [7.462, 1.799, 1.777], [5.859, 10.041, 7.374], [4.0, 7.771, 4.701], [0.614, 6.362, 6.248], [7.528, 4.17, 0.268], [2.532, 9.874, 9.476], [5.186, 9.242, 9.817], [5.941, 10.465, 4.862], [4.683, 4.281, 4.914], [3.781, 7.122, 9.158], [0.74, 3.465, 7.512], [9.021, 6.562, 5.458], [0.966, 10.515, 0.562], [5.933, 2.145, 10.296], [6.136, 6.299, 0.612], [7.679, 9.02, 10.351], [2.523, 3.175, 3.056], [5.247, 4.731, 9.808], [3.459, 6.112, 6.708], [4.3, 6.006, 2.953], [7.433, 8.109, 6.993], [3.308, 9.568, 1.036], [7.32, 10.375, 1.872], [8.789, 5.328, 2.456], [9.618, 3.063, 0.088], [8.459, 0.208, 4.446], [7.724, 8.694, 4.203], [11.144, 0.122, 9.144], [6.445, 6.946, 8.938], [6.675, 6.328, 4.144], [2.696, 4.764, 0.763], [10.299, 7.586, 3.675], [6.877, 1.275, 6.634], [2.125, 4.279, 5.537], [8.36, 7.824, 1.809], [4.873, 3.655, 1.458], [5.75, 3.455, 7.597], [7.696, 4.773, 8.508], [8.153, 2.335, 9.091], [10.279, 8.721, 10.881], [1.24, 0.713, 3.444], [10.002, 1.844, 2.48], [1.619, 7.089, 2.348], [2.084, 1.725, 5.723], [1.59, 7.87, 10.689], [8.102, 4.335, 6.14], [11.012, 2.958, 4.646], [9.469, 6.653, 8.115], [0.232, 0.226, 6.1], [1.106, 9.01, 5.26], [9.817, 10.357, 1.956], [3.349, 10.59, 6.103], [3.186, 2.48, 10.344], [0.884, 5.861, 8.826]], "Ta": [[1.728, 5.155, 7.243], [8.663, 0.538, 2.664], [2.204, 11.108, 1.827], [4.69, 5.823, 8.226], [3.217, 2.85, 1.034], [5.04, 0.392, 6.385], [0.453, 2.705, 2.777], [3.541, 8.607, 10.48], [6.738, 8.928, 8.717], [8.767, 9.263, 0.748], [7.71, 2.246, 11.106], [4.594, 2.805, 9.089], [10.787, 7.826, 5.464], [0.686, 9.701, 9.936], [1.787, 10.788, 5.101], [7.572, 2.997, 7.334], [4.94, 6.166, 4.91], [8.45, 6.854, 3.552], [9.579, 4.81, 0.769], [7.97, 6.135, 7.104], [0.153, 2.155, 6.283], [3.276, 3.032, 4.777]], "Ti": [[7.054, 5.621, 10.333], [4.635, 5.497, 1.241], [6.402, 9.59, 3.299], [1.662, 6.394, 0.75], [10.695, 6.926, 9.472]], "Zr": [[7.834, 9.978, 5.983], [9.268, 0.622, 8.836], [3.401, 8.067, 2.754]]}}, "run_times": ["melt and quench on the learned potential PET-MAD-S 1.6 (with VASP's single points, to correct its pressure), 6 runs (101 atoms): 7,822 to 9,617 s each on 4 vCPUs (AMD EPYC).", "r²SCAN+rVV10 relaxation in VASP, 6 runs (101 atoms): 589 to 2,087 s each on 16 vCPUs (AMD EPYC, Intel Xeon).", "r²SCAN response to a field in VASP, 4 runs (101 atoms): 1,432 to 3,598 s each on 16 vCPUs (AMD EPYC, Intel Xeon).", "r²SCAN+rVV10 force constants in VASP, 4 runs (101 atoms): 653 to 1,995 s each on 16 vCPUs (AMD EPYC, Intel Xeon).", "r²SCAN+rVV10 elastic constants in VASP, 6 runs (101 atoms): 1,262 to 1,666 s each on 16 vCPUs (AMD EPYC, Intel Xeon).", "HSE06 levels in VASP, 4 runs (101 atoms): 252 to 424 s each on 16 vCPUs (AMD EPYC, Intel Xeon).", "r²SCAN optical spectrum in VASP, 4 runs (101 atoms): 786 to 1,135 s each on 16 vCPUs (AMD EPYC)."]}